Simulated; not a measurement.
{"formula": "BaHf4S8", "space_group": "R-3m", "property": "surface energy and work function", "of": {"face": "(0 0 0 1)", "termination": "half a plane of Ba, with 4 S at 2.28 Å beneath it as cut"}, "method": {"name": "r²SCAN+rVV10 on a slab", "program": "dft", "known_error": "In our r²SCAN tests, work functions were 0.2 eV too low on average and up to 0.7 (37 faces of 16 crystals), and five elements' mean surface energies within 21% of measurement; compounds' are untested."}, "notes": ["The surface stress is rough: in our test on one face of a metal, it went from 0.8 to 1.9 N/m with the mesh and the thickness.", "The cut leaves half of one plane on each side, and a face that ends in a whole plane can have very different values.", "The cut breaks 6.7 Ba–S (3.09 Å) bonds per nm², for the two new faces together.", "The slab is bare and stoichiometric. A learned potential (PET-OMat) chose its cut and starting positions, from which r²SCAN+rVV10 relaxed it. A reconstruction may have been missed, and no other thickness was tried.", "The values leave out spin–orbit coupling."], "caution": "Some of these results are doubtful; see the notes after them.", "structure": {"cell": {"a": 7.202, "c": 22.577}, "sites": [["Ba", "3a", 0, 0, 0], ["Hf", "3b", 0, 0, 0.5], ["Hf", "9d", 0.5, 0, 0.5], ["S", "6c", 0, 0, 0.2316], ["S", "18h", 0.1649, 0.8351, 0.566]], "relaxed_in": "r²SCAN+rVV10", "starting_structure": "a calculated one from the Alexandria database", "slab": {"atoms": 52, "thickness_A": 15.1, "surface_cell": {"a": 7.2, "b": 12.47, "gamma": 90.0}}}, "values": {"surface_energy_J_per_m2": 0.44, "work_function_eV": 1.92, "tensile_surface_stress_averaged_over_directions_N_per_m": -0.2, "outer_atoms_move_out_from_slab_middle_A": {"Ba": -0.37}}, "ground_state": {"method": "r²SCAN+rVV10", "program": "dft", "energy_above_hull_meV_per_atom": 12, "magnetic_order": "none"}, "notes_on_the_results": {"notes": ["Those differ slightly, which adds to the error of any difference between the runs, and can by itself fail a check.", "Another cut of this face gives 0.5 J/m², as the mean of its two sides."]}, "run_times": {"this_property": ["The learned potential PET-OMat, first guess at the structure, which DFT may not use (13 atoms): 10 s on 4 vCPUs (AMD EPYC).", "The learned potential PET-OMat, screening and relaxations of candidate slabs, 3 runs (at most 112 atoms): from 64 s (1 face) to 5.3 min (13 faces) on 16 vCPUs, summing to 7.5 min.", "r²SCAN+rVV10 relaxation in a fixed cell (26 atoms, 25 k-points, cell with vacuum, 4 steps): 3.0 min on 16 vCPUs (Intel Xeon).", "r²SCAN+rVV10 single point (26 atoms, 64 k-points, cell with vacuum): 78 s on 16 vCPUs (Intel Xeon).", "r²SCAN+rVV10 single point, 7 runs: from 40 s (13 atoms, 576 k-points) to 3.1 min (52 atoms, 40 k-points, cell with vacuum) on 16 vCPUs (Intel Xeon), summing to 12 min.", "r²SCAN+rVV10 relaxation in a fixed cell, 3 runs (cell with vacuum): from 69 s (26 atoms, 25 k-points, 7 steps) to 3.3 min (26 atoms, 25 k-points, 9 steps) on 16 vCPUs (Intel Xeon), summing to 7.1 min.", "Together these used 8.4 vCPU-hours.", "These runs were for 4 cuts of its faces together."]}}